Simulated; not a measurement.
{"formula": "YF3", "space_group": "P6_3/m", "property": "orbital make-up of the electronic states", "method": {"name": "r²SCAN, with Löwdin's projections of the states", "program": "our DFT code", "known_error": "In our tests on 61 crystals, our DFT code and VASP agreed within 0.05 eV on a centre and 1 point on a share nine times in ten, but another choice of orbitals often changes a share by 10 to 60% of itself, and typically moves a centre by 0.1 eV, or by 0.3 for an early metal's d and 0.7 for a metal's p."}, "notes": ["Our DFT code projects the states on free atoms' orbitals, made orthogonal by Löwdin's method, and our own script averages over energy, so counts and shares are approximate.", "A shell's centre is the mean energy of the middle 80% of its filled states, over all its element's atoms, and its marks are the means around their 10% and 90% points. Its count includes its share of the bonds, so a formally empty shell has one too.", "What a shell has below the lowest energy that is counted, as in the 2s bands of N, O and F, is left out, so its count can be short.", "Energies are from the valence-band top, and states are counted down to −12 eV. A shell may have gaps between its marks, so its centre is a mean and needn't be a level. Weight in a distant band can pull a mark far out, and the centre too.", "The shares of the highest filled and the lowest empty state are means over any states that are degenerate with them. Those within 0.3 eV can differ, since a flatter band nearby can outweigh that state.", "The rest of the states lies in shells that aren't named, such as most elements' outer s, or in no orbital, as between the atoms. Most metals' empty p shells aren't projected on, so their neighbours' counts and shares take in part of that weight.", "The d shell of Y is wide enough to take in part of the neighbours' states, so its weight in the filled states can be too high.", "The remaining notes are on the crystal's structure and ground state.", "The gap of a halide in r²SCAN is typically 25 to 35% too narrow, by our tests."], "values": {"filled_shells": {"Y 4d": {"electrons_per_atom": 0.9, "centre_eV": -2.21, "lower_mark_eV": -3.0, "upper_mark_eV": -0.9}, "F 2p": {"electrons_per_atom": 5.6, "centre_eV": -1.33, "lower_mark_eV": -2.7, "upper_mark_eV": -0.3}}, "shares_within_0.3_eV_of_the_valence_band_top_percent": {"F 2p": 98, "Y 4d": 1, "the rest": 1}, "shares_within_0.3_eV_of_the_conduction_band_bottom_percent": {"Y 4d": 83, "F 2p": 6, "the rest": 11}, "shares_of_the_highest_filled_state_percent": {"F 2p": 99, "the rest": 1}, "shares_of_the_lowest_empty_state_percent": {"Y 4d": 80, "F 2p": 9, "the rest": 11}}, "structure": {"cell": {"a": 5.872, "c": 3.576}, "sites": [["Y", "2c", "1/3", "2/3", 0.25], ["F", "6h", 0.4053, 0.0855, 0.25]], "relaxed_in": "r²SCAN", "starting_structure": "a calculated one from the Open Quantum Materials Database"}, "ground_state": {"method": "r²SCAN", "program": "our DFT code", "energy_above_hull_meV_per_atom": 18, "magnetic_order": "none"}, "notes_on_the_results": {"notes": ["The remaining notes are on the crystal's structure and ground state.", "The crystal lies 18 meV per atom above another structure of this formula, a measured one (COD 4124705) in space group Pnma."]}, "run_times": {"this_property": ["Our DFT code, r²SCAN single point with density of states (8 atoms, 175 k-points, 1,936-point k-mesh for the density of states): 5 s on 16 vCPUs (AMD EPYC)."]}}